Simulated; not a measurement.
{"formula": "LaPdAuGe2", "space_group": "P4/nmm", "property": "electric field gradients and quadrupole couplings", "method": {"name": "r²SCAN", "program": "dft", "known_error": "These runs use's own PAW data, which differ from the ground state's."}, "notes": ["The gradients are for atoms at rest. Vzz is the tensor's principal value of largest size. A coupling is the size of eQVzz/h, for the isotope's tabulated quadrupole moment Q (Stone, IAEA, INDC(NDS)-0833, 2021). A site's number counts its element's sites in the structure's order.", "Spin–orbit coupling is left out, which can move the gradients at and beside Au. In our tests it moved some heavy elements' by next to nothing, and Bi's in Bi₂Se₃ by over half."], "structure": {"origin_choice": 2, "cell": {"a": 4.427, "c": 10.278}, "sites": [["La", "2c", 0.25, 0.25, 0.2546], ["Pd", "2c", 0.25, 0.25, 0.6179], ["Au", "2a", 0.75, 0.25, 0], ["Ge", "2b", 0.75, 0.25, 0.5], ["Ge", "2c", 0.25, 0.25, 0.8573]], "relaxed_in": "r²SCAN", "starting_structure": "a guess, made by putting other elements into another crystal's structure, and relaxing or resizing it with learned potentials"}, "values": {"sites": {"La": {"Vzz_1e21_V_per_m2": 2.64, "asymmetry": 0.0, "isotope": "139La", "quadrupole_coupling_size_MHz": 13.2, "highest_NQR_line_MHz": 2.82}, "Pd": {"Vzz_1e21_V_per_m2": null}, "Au": {"Vzz_1e21_V_per_m2": -11.2, "asymmetry": 0.0, "Vzz_axis": "along c", "isotope": "197Au", "quadrupole_coupling_size_MHz": 148, "highest_NQR_line_MHz": 74.1}, "Ge1": {"Vzz_1e21_V_per_m2": -8.86, "asymmetry": 0.0, "isotope": "73Ge", "quadrupole_coupling_size_MHz": 42.0, "highest_NQR_line_MHz": 7.0}, "Ge2": {"Vzz_1e21_V_per_m2": null}}}, "ground_state": {"method": "r²SCAN", "program": "dft", "energy_above_hull_meV_per_atom": 0, "magnetic_order": "none"}, "notes_on_the_results": {"notes": ["In 10²¹ V/m², Vzz comes out as −1.0 (asymmetry 0.00) at Pd and +0.22 (asymmetry 0.00) at Ge2. That isn't given as a value, since it changes much with the k-points.", "By Löwdin's projections in the DFT code, Au's d orbitals hold 9.59 electrons, and dxy + dx²−y² − (dxz + dyz)/2 − dz² is +0.04, with z along the axis of Vzz. These counts move charge from anions to cations, so they compare only between sites with like neighbours, and to about 0.03 electron. A positive imbalance makes Vzz more positive, but uneven p orbitals, which aren't counted, often outweigh it.", "The gradient at Au is less sure than the known error says. Those of linear gold(I) were 11 to 38% too small, and those of square-planar gold(III) up to 1.9 mm/s off, most of all where the measured one is near zero.", "At La and Ge1, a coarser mesh of k-points may change the gradient by up to a quarter, or by 0.04 × 10²¹ V/m² where it is small."]}, "run_times": {"this_property": ["r²SCAN single point with electric field gradients (10 atoms, 1,960 k-points): 72 s on 4 vCPUs (Intel Xeon).", "r²SCAN single point with electric field gradients on a coarser k-mesh as a check (10 atoms, 968 k-points): 41 s on 4 vCPUs (Intel Xeon).", "r²SCAN single point (10 atoms, 432 k-points): 24 s on 4 vCPUs (AMD EPYC).", "Together these used 9.1 vCPU-minutes."]}}